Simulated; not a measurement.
{"subject": "3C-SiC with P on 3.12% of the Si sites (1.5×10²¹ cm⁻³)", "series": ["Dopants on 3.12% of the Si sites of 3C-SiC (1.5×10²¹ cm⁻³)", "P on Si in 3C-SiC"], "host": {"name": "3C-SiC", "space_group": "F-43m", "conventional_vectors_ang": {"a": [4.357, 0.0, 0.0], "b": [0.0, 0.0, 4.357], "c": [0.0, -4.357, 0.0]}, "about": "Its lattice was relaxed beforehand in our DFT code, with r²SCAN.", "conduction_edge_at": "X", "valence_edge_at": "Γ"}, "cell": {"about": "One neutral dopant in a periodic cell with the undoped lattice, so the dopants form an ordered array, all of them substitutional, with no pairs, clusters or compensating defects. It doesn't show whether so much can be dissolved, or how much of it would be active in a real sample. In particular, one neutral dopant can't form a negative DX centre by taking another's electron.", "formula": "Si31C32P", "nearest_dopants_apart_ang": 8.7, "vectors_ang": [[8.713, 0.0, 0.0], [0.0, 8.713, 0.0], [0.0, 0.0, 8.713]]}, "structure": {"method": "r²SCAN in VASP 6.6.1 (our patched build), on a k-mesh of 3×3×3, through Γ, with our own optimiser. PBEsol first relaxed 6 starts with no symmetry in a cell of 64 atoms: the dopant on its site, with its neighbours moved out or in, with a bond broken in either of two ways, and shaken. r²SCAN then relaxed the lowest few there, each with the symmetry that it nearly had, and the best once more with no symmetry and a bond stretched. A form with less symmetry is taken only if it's lower by about 0.03 eV. In r²SCAN, a dopant whose valence differs from the replaced atom's began with a moment, and unless one is given lost it, or was lower without it. A hybrid's own relaxation, which wasn't run, might trap a carrier that this leaves free.", "site": "Si site, beside 4 C", "point_group": "-43m", "keeps_the_site's_symmetry": true, "dopant's_move_ang": 0.0, "bonds_ang": ["C 1.826", "C 1.826", "C 1.826", "C 1.826"], "the_replaced_atom's_bonds_ang": ["C 1.887", "C 1.887", "C 1.887", "C 1.887"], "atoms_near_the_dopant_ang": ["P 0.000 0.000 0.000", "C 1.054 -1.054 -1.054", "C 1.054 1.054 1.054", "C -1.054 -1.054 1.054", "C -1.054 1.054 -1.054", "Si -0.017 2.182 2.182", "Si 0.017 2.182 -2.182", "Si 0.017 -2.182 2.182", "Si -0.017 -2.182 -2.182", "Si 2.182 -0.017 2.182", "Si 2.182 0.017 -2.182", "Si 2.182 2.182 -0.017", "Si 2.182 -2.182 0.017", "Si -2.182 0.017 2.182", "Si -2.182 -0.017 -2.182", "Si -2.182 2.182 0.017", "Si -2.182 -2.182 -0.017", "C 1.089 -1.089 3.269", "C 1.089 1.089 -3.269", "C 1.089 3.269 -1.089", "C 1.089 -3.269 1.089", "C 3.269 -1.089 1.089", "C 3.269 1.089 -1.089", "C -3.269 -1.089 -1.089", "C -3.269 1.089 1.089", "C -1.089 -1.089 -3.269", "C -1.089 1.089 3.269", "C -1.089 3.269 1.089", "C -1.089 -3.269 -1.089"]}, "lattice_strain": {"method": "r²SCAN in VASP 6.6.1 (our patched build): the doped cell's stress, less the undoped cell's and corrected for the plane waves' cutoff and the forces left on its atoms, over the host's stiffness. This is the strain that would free the cell, to first order, averaged over the dopant's orientations. It includes the free carriers' own effect. The bands below are at the undoped lattice, and the gap's further change is the undoped host's under this strain, in r²SCAN.", "known_error": "Against measured lattices, for 17 dopants in Si, Ge, diamond, GaAs, GaSb and two oxides, the median error in the strain over the dopants' density was 0.25 Å³, or 9%, with every sign right, which passed our check. In those oxides, Nb's in SrTiO₃ was 1% too large, and Sn's in In₂O₃ 37% too small. It has no layered host.", "mean_linear_strain_percent": -0.137, "linear_strain_over_the_dopants'_density_ang3": -0.91, "gap's_further_change_eV": -0.003}, "bands": {"method": "Each method is a self-consistent run in VASP 6.6.1 (our patched build) on the structure above, with a Gaussian smearing of 0.08 eV and no spin–orbit coupling. Our own script unfolds its orbitals by projecting them on the host's Bloch states. A doped cell's band edge is where most of the weight of the host's edge state has gone, so the dopant's own states may lie in the gap beyond it. Where the dopant splits degenerate states, an edge or valley is the mean of those that fold onto one k-point of the cell. Changes are from the same cell with no dopant, and an edge's own shift is against the mean potential at the cores of the host's atoms beyond the dopant's neighbours. A share on an atom is that of the weight within all the atoms' spheres. Carriers count as free where over half of their orbital (or 35%, if that gives a whole number of them) lies on the host's few states nearest the edge, or nearly all on its nearest dozen, and the edge itself holds some. Two filled orbitals that share one such state evenly count as one. The plane waves reach 430 eV, with the PAW files C_GW, P_GW and Si_GW. The undoped host's Fermi surface for that many carriers comes from fine k-meshes of its primitive cell, in the same method, at 0 K, and gives the rigid bands' values. The unfolded band's shift and slope at 2 pairs of k-points then give the values with the dopant, and those with the same carriers in a uniform background in its place. Those points lie away from the array's Bragg planes, on HSE06's surface for the nearest of 0.5, 1, 2 or 3 carriers in the cell. An ordered array also slows an orbital just by mixing in the host's states that it folds nearby, as a random alloy wouldn't. So the slope is divided by that which the same mixture of up to 14 of the nearest would have in the rigid bands. The Fermi level and the edges keep the array's repulsion between those states, except among nearly level ones, whose mean is taken. The optical mass is ne²/ε₀ωp², with ωp unscreened, so a measured plasma edge lies lower by about √ε∞. It has no enhancement by phonons. None of these functionals has the carriers' dynamical screening, which narrows a real doped crystal's gap, and only the hybrid has part of their exchange.", "known_error": "The masses missed our check against measured plasma energies: for 10 pairs of host and dopant, HSE06's median error was 32%, and the meta-GGAs' 19 to 34%. In HSE06, Mo in In₂O₃ got no mass, and counts as a miss. P in Ge was within 1%, Sn in In₂O₃ about 10% too light, C in GaAs 45% too heavy, and Nb in SrTiO₃ 65% too light. Two labs' masses for Al in ZnO themselves differ by a factor of 1.8. The rise of the absorption edge, or of the Fermi level over the valence edge, missed our check: for 10 donors in oxides and GaN, HSE06's was always above the measured one, by a median of 0.24 eV, or 82%, and the meta-GGAs' by 0.23 to 0.29 eV. It had the right order in 39 of the 41 pairs of one lab's samples that differ by over 0.05 eV. The gap's narrowing by carriers missed our check: for Si in β-Ga₂O₃ and Zn in GaAs, HSE06 gave only about 12% of that inferred from measurements, and the meta-GGAs about 5%. In our tests on F in ZnO and Al in Si, a cutoff of 620 eV with finer grids moved the meta-GGAs' change of gap, Fermi level and mass by at most 1%. For Al in 54 atoms of Si, a finer k-mesh moved HSE06's by 3%, 1% and under 1%. The array's shape matters. For 147 dopants in two shapes of cell, scaled to one concentration, r²SCAN's change of gap differed by a median of 0.012 eV (28% of it), and for one in ten by over 0.04 eV, or more than its own size. Between two shapes of cell, for 120 donors and acceptors in r²SCAN, the dopant's effect on the Fermi level differed by a median of 0.006 eV (2% of its depth), and for one in ten by over 0.04 eV (9%). Its effect on the mass differed by under 4% of the mass for nine in ten.", "HSE06, a screened hybrid": {"k_mesh": "2×2×2, shifted off Γ", "spin": "It was run without spin.", "outcome": "Each dopant gives 1 free electron to the host's conduction band, or 1.5×10²¹ cm⁻³.", "undoped_gap_eV": 2.223, "gap_change_eV": -0.043, "conduction_edge": {"shift_eV": -0.095, "weight_kept_percent": 99, "on_the_dopant_percent": 4.2}, "valence_edge": {"shift_eV": -0.052, "weight_kept_percent": 99, "on_the_dopant_percent": 0.8}, "free_electrons": {"with_the_dopant": {"fermi_level_above_the_conduction_edge_eV": 0.651, "fermi_level_above_the_valence_edge_eV": 2.832, "optical_mass_in_electron_masses": 0.362, "unscreened_plasma_energy_eV": 2.4}, "undoped_in_a_uniform_background": {"gap_change_eV": -0.052, "fermi_level_above_the_conduction_edge_eV": 0.668, "optical_mass_in_electron_masses": 0.357, "unscreened_plasma_energy_eV": 2.42}, "undoped_with_rigid_bands": {"fermi_level_above_the_conduction_edge_eV": 0.658, "optical_mass_in_electron_masses": 0.362, "unscreened_plasma_energy_eV": 2.4, "states_at_the_fermi_level_per_eV_cm3": 3.9e+21}}, "band_at_the_fermi_surface": {"slope_over_the_undoped_band's": 1.0, "at_each_pair_of_k_points": [1.0, 1.0], "with_only_the_seven_nearest_put_down_to_the_array": 1.0, "with_the_array's_own_slowing": 0.98, "weight_kept_percent": 98, "on_the_dopant_percent": 5.2, "mostly_in_its_shell": "p", "on_the_replaced_atom_when_undoped_percent": 2.2}}, "r²SCAN, a meta-GGA": {"k_mesh": "6×6×6, shifted off Γ", "spin": "It was run without spin.", "outcome": "Each dopant gives 1 free electron to the host's conduction band, or 1.5×10²¹ cm⁻³.", "undoped_gap_eV": 1.72, "gap_change_eV": -0.008, "conduction_edge": {"shift_eV": -0.061, "weight_kept_percent": 99, "on_the_dopant_percent": 4.4}, "valence_edge": {"shift_eV": -0.053, "weight_kept_percent": 99, "on_the_dopant_percent": 0.8}, "free_electrons": {"with_the_dopant": {"fermi_level_above_the_conduction_edge_eV": 0.626, "fermi_level_above_the_valence_edge_eV": 2.338, "optical_mass_in_electron_masses": 0.376, "unscreened_plasma_energy_eV": 2.35}, "undoped_in_a_uniform_background": {"gap_change_eV": -0.013, "fermi_level_above_the_conduction_edge_eV": 0.644, "optical_mass_in_electron_masses": 0.37, "unscreened_plasma_energy_eV": 2.37}, "undoped_with_rigid_bands": {"fermi_level_above_the_conduction_edge_eV": 0.643, "optical_mass_in_electron_masses": 0.371, "unscreened_plasma_energy_eV": 2.37, "states_at_the_fermi_level_per_eV_cm3": 4e+21}, "rigid_bands'_change_with_spin_orbit_coupling": {"fermi_level's_depth_eV": 0.0, "optical_mass_percent": 0}}, "band_at_the_fermi_surface": {"slope_over_the_undoped_band's": 0.99, "at_each_pair_of_k_points": [0.99, 0.99], "with_only_the_seven_nearest_put_down_to_the_array": 0.99, "with_the_array's_own_slowing": 0.97, "weight_kept_percent": 97, "on_the_dopant_percent": 5.6, "mostly_in_its_shell": "p", "on_the_replaced_atom_when_undoped_percent": 2.3}}, "TASK, a meta-GGA made for band gaps": {"k_mesh": "6×6×6, shifted off Γ", "spin": "It was run without spin.", "outcome": "Each dopant gives 1 free electron to the host's conduction band, or 1.5×10²¹ cm⁻³.", "undoped_gap_eV": 1.99, "gap_change_eV": -0.039, "conduction_edge": {"shift_eV": -0.094, "weight_kept_percent": 99, "on_the_dopant_percent": 4.5}, "valence_edge": {"shift_eV": -0.055, "weight_kept_percent": 99, "on_the_dopant_percent": 0.8}, "free_electrons": {"with_the_dopant": {"fermi_level_above_the_conduction_edge_eV": 0.672, "fermi_level_above_the_valence_edge_eV": 2.623, "optical_mass_in_electron_masses": 0.351, "unscreened_plasma_energy_eV": 2.44}, "undoped_in_a_uniform_background": {"gap_change_eV": -0.045, "fermi_level_above_the_conduction_edge_eV": 0.691, "optical_mass_in_electron_masses": 0.346, "unscreened_plasma_energy_eV": 2.46}, "undoped_with_rigid_bands": {"fermi_level_above_the_conduction_edge_eV": 0.688, "optical_mass_in_electron_masses": 0.347, "unscreened_plasma_energy_eV": 2.45, "states_at_the_fermi_level_per_eV_cm3": 3.7e+21}}, "band_at_the_fermi_surface": {"slope_over_the_undoped_band's": 0.99, "at_each_pair_of_k_points": [0.99, 0.99], "with_only_the_seven_nearest_put_down_to_the_array": 0.99, "with_the_array's_own_slowing": 0.97, "weight_kept_percent": 97, "on_the_dopant_percent": 5.7, "mostly_in_its_shell": "p", "on_the_replaced_atom_when_undoped_percent": 2.3}}, "LAK, a meta-GGA made for gaps and bonding": {"k_mesh": "6×6×6, shifted off Γ", "spin": "It was run without spin.", "outcome": "Each dopant gives 1 free electron to the host's conduction band, or 1.5×10²¹ cm⁻³.", "undoped_gap_eV": 2.134, "gap_change_eV": -0.044, "conduction_edge": {"shift_eV": -0.096, "weight_kept_percent": 99, "on_the_dopant_percent": 4.7}, "valence_edge": {"shift_eV": -0.052, "weight_kept_percent": 99, "on_the_dopant_percent": 0.8}, "free_electrons": {"with_the_dopant": {"fermi_level_above_the_conduction_edge_eV": 0.611, "fermi_level_above_the_valence_edge_eV": 2.701, "optical_mass_in_electron_masses": 0.383, "unscreened_plasma_energy_eV": 2.33}, "undoped_in_a_uniform_background": {"gap_change_eV": -0.051, "fermi_level_above_the_conduction_edge_eV": 0.631, "optical_mass_in_electron_masses": 0.376, "unscreened_plasma_energy_eV": 2.35}, "undoped_with_rigid_bands": {"fermi_level_above_the_conduction_edge_eV": 0.627, "optical_mass_in_electron_masses": 0.379, "unscreened_plasma_energy_eV": 2.35, "states_at_the_fermi_level_per_eV_cm3": 4e+21}}, "band_at_the_fermi_surface": {"slope_over_the_undoped_band's": 0.99, "at_each_pair_of_k_points": [0.99, 0.99], "with_only_the_seven_nearest_put_down_to_the_array": 0.99, "with_the_array's_own_slowing": 0.97, "weight_kept_percent": 97, "on_the_dopant_percent": 6.0, "mostly_in_its_shell": "p", "on_the_replaced_atom_when_undoped_percent": 2.3}}, "agreement": "The methods agree on the number of free carriers. At the undoped lattice the gap narrows in HSE06, TASK and LAK, and changes by no more than 0.01 eV in r²SCAN. Against the rigid bands', the optical mass changes by no more than 8% in HSE06, r²SCAN, TASK and LAK."}, "run_times": ["PBEsol relaxation of a doped cell in VASP, 6 runs (64 atoms): 103 to 420 s each on 8 vCPUs (AMD EPYC).", "r²SCAN relaxation of a doped cell in VASP (64 atoms): 418 s on 16 vCPUs (AMD EPYC).", "r²SCAN relaxation of a doped cell in VASP (64 atoms): 1,355 s on 32 vCPUs (AMD EPYC).", "r²SCAN bands of the doped cell in VASP (64 atoms): 438 s on 16 vCPUs (AMD EPYC).", "r²SCAN stress of the doped cell in VASP (64 atoms): 683 s on 8 vCPUs (AMD EPYC).", "r²SCAN stress of the undoped cell in VASP (64 atoms): 583 s on 8 vCPUs (AMD EPYC).", "r²SCAN bands of the undoped cell in VASP (64 atoms): 309 s on 32 vCPUs (AMD EPYC).", "r²SCAN bands of the undoped cell with carriers in a uniform background in VASP (64 atoms): 881 s on 16 vCPUs (Intel Xeon).", "TASK bands of the doped cell in VASP (64 atoms): 391 s on 16 vCPUs (AMD EPYC).", "TASK bands of the undoped cell in VASP (64 atoms): 179 s on 32 vCPUs (AMD EPYC).", "TASK bands of the undoped cell with carriers in a uniform background in VASP (64 atoms): 298 s on 16 vCPUs (AMD EPYC).", "LAK bands of the doped cell in VASP (64 atoms): 504 s on 16 vCPUs (AMD EPYC).", "LAK bands of the undoped cell in VASP (64 atoms): 204 s on 32 vCPUs (AMD EPYC).", "LAK bands of the undoped cell with carriers in a uniform background in VASP (64 atoms): 500 s on 16 vCPUs (AMD EPYC).", "HSE06 bands of the doped cell in VASP (64 atoms): 763 s on 32 vCPUs (AMD EPYC).", "HSE06 bands of the undoped cell in VASP (64 atoms): 603 s on 32 vCPUs (AMD EPYC).", "HSE06 bands of the undoped cell with carriers in a uniform background in VASP (64 atoms): 617 s on 32 vCPUs (AMD EPYC)."]}